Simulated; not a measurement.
{"formula": "CuInS2", "space_group": "P-4m2", "property": "band gap", "method": {"name": "HSE06, without phonons or spin–orbit coupling, but for the values that name the coupling", "program": "dft", "known_error": "In our tests on 80 compounds of Cu or Ag, HSE06 missed the measured gap by 0.35 eV on average, and was usually too narrow."}, "structure": {"cell": {"a": 3.932, "c": 5.489}, "sites": [["Cu", "1a", 0, 0, 0], ["In", "1c", 0.5, 0.5, 0.5], ["S", "2g", 0, 0.5, 0.222]], "relaxed_in": "r²SCAN", "starting_structure": "a calculated one from the Open Quantum Materials Database"}, "values": {"band_gap_eV": 1.12, "gap_type": "direct", "valence_top_at": "Γ", "conduction_bottom_at": "Γ", "least_direct_gap_eV": 1.12, "band_gap_with_spin_orbit_eV": 1.09}, "measured": ["Measured on CuInS2 (chalcopyrite, I-42d): band gap 1.55 eV.", "Measured on CuInS2 (tetragonal, I-42d): band gap 1.5 eV (direct).", "Measured on CuInS2 (chalcopyrite, I-42d): band gap 1.5 eV (298 K).", "Measured on CuInS2 (chalcopyrite, I-42d): band gap 1.53 eV.", "Measured on CuInS2 (chalcopyrite, I-42d): band gap 1.55 eV (single crystal, optical absorption)."], "ground_state": {"method": "r²SCAN", "program": "dft", "energy_above_hull_meV_per_atom": 0, "band_gap_eV": 0.32, "magnetic_order": "none"}, "notes_on_the_results": {"notes": ["The gap with spin–orbit coupling is HSE06's, less the 0.03 eV that the coupling takes from the gap in r²SCAN on this structure."]}, "run_times": {"this_property": ["HSE06 single point with band energies (4 atoms, 245 k-points, bands at 2 k-points): 23 s on 16 vCPUs (AMD EPYC).", "r²SCAN+SOC single point with band energies (4 atoms, 245 k-points, with a search for the band edges): 24 s on 16 vCPUs (AMD EPYC).", "Together these used 13 vCPU-minutes.", "Of these, the runs added for a study of the band edges with spin–orbit coupling used 6.4 vCPU-minutes."]}}